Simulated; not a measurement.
{"formula": "Ge2SiS4", "space_group": "P2_1/c", "property": "Seebeck coefficient against doping and temperature", "of": {"carriers": "holes"}, "method": {"name": "Boltzmann equation at a constant relaxation time, on r²SCAN's bands with spin–orbit coupling and without rVV10", "program": "The DFT code and BoltzTraP2 26.3.1", "known_error": "In our only tests with gaps over 1 eV in r²SCAN, on three oxides and TiCoSb, whose gaps reach 2.2 eV, it fell short of all 14 measured coefficients, typically by a third. Our checks add no k-points between the lines that a note describes, so a value can occasionally be off by several times what they show, above all where many bands cross near an edge, as in a supercell."}, "notes": ["Each mass is that of one parabolic band with as many holes and the same conductivity or Seebeck coefficient.", "The values without an axis are for grains of all orientations side by side. In so low a symmetry the axes are the conductivity's principal ones, which are found anew at each doping and temperature.", "While one sign of carrier conducts, the coefficient depends on how the relaxation time changes with energy, and not on its length. The second set of values has scattering in proportion to the density of states, which in doped crystals missed measurements by more, nearly always falling short, and sometimes had the wrong sign.", "The highest power factor is sought among the dopings of 10¹⁷ to 10²¹ per cm³ that give the coefficient the carriers' own sign, and leave the Fermi level within 0.5 eV of the gap.", "Doping only moves the Fermi level in the static crystal's bands, which is crude at 10²¹ per cm³. Phonon drag and polarons are left out, and whether the crystal can be so doped or so heated isn't calculated.", "The remaining notes are on the crystal's structure and ground state.", "The gap in r²SCAN+rVV10 is typically 20 to 30% too narrow, by our tests."], "values": {"net_doping_per_cm3": [1e+18, 1e+19, 1e+20, 1e+21], "seebeck_coefficient_microvolt_per_K": {"300 K": [640, 442, 245, 71], "600 K": [705, 507, 309, 118], "900 K": [742, 543, 345, 149]}, "seebeck_coefficient_with_scattering_by_density_of_states_microvolt_per_K": {"300 K": [619, 420, 221, 33], "600 K": [671, 473, 274, 79], "900 K": [706, 508, 310, 112]}, "seebeck_coefficient_by_axis_microvolt_per_K": {"best conducting": {"300 K": [634, 436, 238, 67], "600 K": [696, 498, 300, 107], "900 K": [729, 530, 332, 133]}, "second": {"300 K": [659, 460, 261, 74], "600 K": [718, 519, 321, 128], "900 K": [757, 559, 360, 166]}, "third": {"300 K": [647, 449, 254, 88], "600 K": [728, 530, 333, 148], "900 K": [772, 574, 376, 183]}}, "conductivity_over_relaxation_time_1e18_per_ohm_m_s": {"300 K": [0.014, 0.14, 1.4, 12], "600 K": [0.012, 0.12, 1.1, 9.5], "900 K": [0.0089, 0.089, 0.87, 7.4]}, "conductivity_over_relaxation_time_by_axis_1e18_per_ohm_m_s": {"best conducting": {"300 K": [0.029, 0.29, 2.9, 22], "600 K": [0.023, 0.23, 2.2, 18], "900 K": [0.017, 0.16, 1.6, 13]}, "second": {"300 K": [0.0079, 0.079, 0.81, 8.0], "600 K": [0.0073, 0.073, 0.73, 6.5], "900 K": [0.006, 0.06, 0.59, 5.3]}, "third": {"300 K": [0.0051, 0.051, 0.51, 4.7], "600 K": [0.0047, 0.047, 0.47, 4.4], "900 K": [0.0041, 0.041, 0.41, 3.8]}}, "fermi_level_below_the_valence_band_top_eV": {"300 K": [-0.14, -0.08, -0.01, 0.1], "600 K": [-0.32, -0.2, -0.08, 0.07], "900 K": [-0.53, -0.35, -0.17, 0.03]}, "conductivity_mass_in_electron_masses": {"300 K": [2.0, 2.0, 2.0, 2.4], "600 K": [2.4, 2.4, 2.5, 3.0], "900 K": [3.2, 3.2, 3.2, 3.8]}, "seebeck_mass_in_electron_masses": {"300 K": [3.1, 3.1, 3.0, 2.5], "600 K": [2.6, 2.6, 2.5, 2.2], "900 K": [2.3, 2.3, 2.3, 2.0]}, "highest_power_factor_over_relaxation_time_1e10_W_per_m_K2_s": {"300 K": 9.6, "600 K": 16, "900 K": 18}, "doping_at_that_power_factor_per_cm3": {"300 K": 2e+20, "600 K": 4e+20, "900 K": 6e+20}, "seebeck_coefficient_at_that_power_factor_microvolt_per_K": {"300 K": 171, "600 K": 183, "900 K": 191}, "gap_of_these_bands_eV": 2.53}, "structure": {"cell": {"a": 8.015, "b": 8.38, "c": 10.923, "beta": 117.37}, "sites": [["Ge", "4e", 0.0347, 0.1679, 0.2803], ["Ge", "4e", 0.4754, 0.747, 0.9026], ["Si", "4e", 0.1997, 0.7179, 0.5298], ["S", "4e", 0.0659, 0.1902, 0.6043], ["S", "4e", 0.1939, 0.6237, 0.7101], ["S", "4e", 0.2487, 0.5411, 0.4064], ["S", "4e", 0.4319, 0.6296, 0.0857]], "relaxed_in": "r²SCAN+rVV10", "starting_structure": "a guess, made by putting other elements into another crystal's structure, and relaxing or resizing it with learned potentials"}, "ground_state": {"method": "r²SCAN+rVV10", "program": "dft", "energy_above_hull_meV_per_atom": 56, "magnetic_order": "none"}, "notes_on_the_results": {"notes": ["The bands have a gap of 2.53 eV, against a gap of 2.53 eV without spin–orbit coupling.", "Within 0.3 eV of their top, the valence bands have maxima at a point near k = (0.56, 0.06, −0.26) (one valley), at a point near k = (0, 0.37, 0) (2 valleys, 0.27 eV lower) and at a point near k = (0.25, 0, 0.03) (2 valleys, 0.27 eV lower). Here k is in the reciprocal axes of the conventional cell. Valleys with a barrier of under 15 meV between them count as one. Where two bands cross, the interpolation can make the crossing look like a valley.", "The sums count the calculated bands' states within 1.2 eV of the band edges, with BoltzTraP2's limit on the Fermi function's argument (fd._FD_XMAX) set to 60. For the second set, our script finds the mean squared velocity at each energy in bins of 0.005 meV, on up to eight randomly shifted k-meshes.", "BoltzTraP2 interpolated the bands from 1,807 k-points that symmetry leaves distinct, and misses further points near the edges by about 1 meV. The crystal's lattice planes lie up to 9.7 Å apart, so each k-point near a band edge was put on a line of 16 across the zone, at right angles to those planes. As a check, the sums were repeated with lines of half as many, and with a Fourier series that is smoother from one line to the next, each time with other random shifts. That changes the given tables of Seebeck coefficients and conductivities by 3% or less, with a coefficient's size taken as at least 86 μV/K and at most 500."]}, "run_times": {"this_property": ["r²SCAN single point (28 atoms, 16 k-points): 12 s on 4 vCPUs (AMD EPYC).", "r²SCAN single point (28 atoms, 60 k-points): 12 s on 16 vCPUs (AMD EPYC).", "r²SCAN single point with band energies, 3 runs (28 atoms, 16 k-points): from 14 s (bands at 34 k-points) to 20 s (bands at 50 k-points) on 16 vCPUs (AMD EPYC), summing to 51 s.", "r²SCAN+SOC single point with band energies, 4 runs (28 atoms, 16 k-points): from 44 s (bands at 22 k-points) to 3.0 min (bands at 154 k-points) on 16 vCPUs (AMD EPYC), summing to 8.9 min.", "r²SCAN+SOC single point with band energies, 9 runs (28 atoms, 16 k-points): from 2.8 min to 6.1 min (both of those: bands at 157 k-points) on 16 vCPUs (Intel Xeon), summing to 35 min.", "BoltzTraP2, band interpolation and Boltzmann transport, 3 runs (28 atoms, 25 bands): from 28 s (906 irreducible k-points) to 47 s (1,807 irreducible k-points) on 4 vCPUs, summing to 1.8 min.", "BoltzTraP2, band interpolation and search for valleys (28 atoms, 25 bands, 401 irreducible k-points): 3 s on 4 vCPUs (AMD EPYC).", "Together these used 12 vCPU-hours."]}}